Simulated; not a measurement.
{"formula": "Rb6Ta4S25", "space_group": "C2/c", "property": "spin–orbit splittings at the band edges", "method": {"name": "r²SCAN with spin–orbit coupling", "program": "dft", "known_error": "In our tests on 11 semiconductors with no atom heavier than tellurium, r²SCAN's split-off energies were typically 5% under the measured ones (in Carrier and Wei, arXiv:cond-mat/0403409), while its gaps are usually too narrow, and its spin splittings have had only one test against measurement (Sakano et al., arXiv:1205.3005)."}, "notes": ["The bands, and so the gap, were made self-consistent with spin–orbit coupling, with no atom moved.", "The crystal has an inversion, which with time reversal keeps every level twofold, so no band's spins are split.", "Coordinates of k are in the reciprocal axes of the conventional cell.", "The remaining notes are on the crystal's structure and ground state.", "The gap in r²SCAN+rVV10 is typically 20 to 30% too narrow, by our tests."], "values": {"r²SCAN_gap_without_the_coupling_eV": 1.61, "r²SCAN_gap_with_the_coupling_eV": 1.61, "valence_top_at": "Γ", "conduction_bottom_at": "near k = (0.96, 0.21, 0)", "valence_spin_splitting_meV": 0, "valence_spin_splitting_coefficient_α_eV_Å": 0, "conduction_spin_splitting_meV": 0, "conduction_spin_splitting_coefficient_α_eV_Å": 0}, "measured": ["Measured: band gap 2.35 eV (powder, diffuse reflectance)."], "structure": {"cell": {"a": 36.891, "b": 8.109, "c": 12.608, "beta": 98.22}, "sites": [["Rb", "8f", 0.0344, 0.186, 0.1078], ["Rb", "8f", 0.1239, 0.2779, 0.8677], ["Rb", "8f", 0.2101, 0.3556, 0.2632], ["Ta", "8f", 0.0879, 0.1949, 0.4436], ["Ta", "8f", 0.1783, 0.193, 0.5888], ["S", "4e", 0, 0.6732, 0.25], ["S", "8f", 0.0444, 0.4323, 0.4402], ["S", "8f", 0.044, 0.481, 0.7839], ["S", "8f", 0.0487, 0.0019, 0.3695], ["S", "8f", 0.0763, 0.1911, 0.631], ["S", "8f", 0.1132, 0.3189, 0.2921], ["S", "8f", 0.1187, 0.0354, 0.6006], ["S", "8f", 0.1353, 0.4256, 0.5645], ["S", "8f", 0.1433, 0.1258, 0.3696], ["S", "8f", 0.1861, 0.4631, 0.5118], ["S", "8f", 0.1917, 0.0924, 0.0434], ["S", "8f", 0.2016, 0.2186, 0.7602], ["S", "8f", 0.2286, 0.082, 0.5035]], "relaxed_in": "r²SCAN+rVV10", "starting_structure": "a measured one from the Crystallography Open Database"}, "ground_state": {"method": "r²SCAN+rVV10", "program": "dft", "energy_above_hull_meV_per_atom": 2, "magnetic_order": "none"}, "notes_on_the_results": {"notes": ["Without the coupling, neither edge is a threefold level that lies clear of the other bands, so no split-off energy is given."]}, "run_times": {"this_property": ["r²SCAN single point, 2 runs (70 atoms): 31 s (25 k-points) and 32 s (6 k-points) on 16 vCPUs (Intel Xeon).", "r²SCAN single point with band energies, 2 runs (70 atoms, 6 k-points): 65 s (bands at 20 k-points) and 97 s (bands at 39 k-points) on 16 vCPUs (Intel Xeon).", "r²SCAN+SOC single point with band energies (70 atoms, 6 k-points, with a search for the band edges over many further k-points): 3.8 min on 16 vCPUs (Intel Xeon).", "Together these used 2.0 vCPU-hours."]}}